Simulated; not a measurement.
{"formula": "NaMnF4", "space_group": "P2_1/c", "property": "band gap and magnetic moments under pressure", "method": {"name": "r²SCAN+U (U = 1.7 eV on Mn), from cells of slightly less and more volume with the shape and atoms relaxed, at 0 K", "program": "dft", "known_error": "In our tests of r²SCAN on nine mostly stiff crystals without moments, the gap's dE/d ln V was on average 1.0 eV from the measured one and its dE/dP 7 meV per GPa, though a soft crystal's error per GPa can be many times that, and those tests say nothing of a magnet's slopes."}, "notes": ["The remaining notes are on the crystal's structure and ground state.", "In our tests on five chlorides and bromides, the gap in r²SCAN with a U was up to 1.5 eV too narrow. We have tested no fluoride, whose gap may be several eV too narrow.", "r²SCAN+U can choose the wrong magnetic order, or give one to a crystal that really has none."], "caution": "The crystal's structure or ground state is in some doubt; see the notes after the results.", "values": {"gap_slope_with_pressure_meV_per_GPa": -43.7, "gap_slope_with_log_volume_eV": 2.37, "least_direct_gap_slope_with_log_volume_eV": 2.21, "log_moment_slope_with_log_volume": 0.05, "hydrostatic_bulk_modulus_GPa": 54.2}, "structure": {"cell": {"a": 5.739, "b": 4.896, "c": 5.793, "beta": 108.79}, "sites": [["Na", "2a", 0, 0, 0], ["Mn", "2d", 0.5, 0, 0.5], ["F", "4e", 0.1943, 0.1551, 0.3854], ["F", "4e", 0.3762, 0.7331, 0.6629]], "relaxed_in": "r²SCAN+U (U = 1.7 eV on Mn)", "starting_structure": "a measured one from the Crystallography Open Database"}, "ground_state": {"method": "r²SCAN+U", "program": "dft", "energy_above_hull_meV_per_atom": 0, "band_gap_eV": 2.15, "magnetic_order": "ferromagnetic", "kind_of_order_is_decided_in_this_method": false}, "notes_on_the_results": {"notes": ["With 2% less and more volume (steps of 0.02 in ln V), and the shape and atoms relaxed, in the same magnetic order, the pressure changes by +1.15 and −1.02 GPa, which is a bulk modulus of 54.2 GPa. Each 1% of volume changes a by 0.52%, b by 0.20% and c by 0.32%, and the angles too.", "The r²SCAN+U gap changes by −44 meV when squeezed and by +51 meV when stretched, so dE/d ln V is 2.37 eV and dE/dP is −43.7 meV per GPa.", "The least direct gap changes by −41 meV when squeezed and by +48 meV when stretched, so its dE/d ln V is 2.21 eV and its dE/dP is −40.7 meV per GPa.", "The integral of the spin density's size, which is 0.69 μB per atom, changes by −0.09% when squeezed and by +0.09% when stretched, so d ln m/d ln V is 0.05. The net moment doesn't change.", "The remaining notes are on the crystal's structure and ground state.", "The magnetic order is undecided, since the lowest states are too close to rank with confidence.", "The gap depends on the order: in r²SCAN+U and on the same k-points, another state, with opposed spins and no net moment, has a gap that is 0.06 eV wider."]}, "run_times": {"this_property": ["r²SCAN+U relaxation in a fixed cell, 7 runs (12 atoms, 240 k-points, spin-polarised): from 14 s (1 step) to 50 s (4 steps) on 16 vCPUs (AMD EPYC), summing to 3.2 min.", "r²SCAN+U single point with band energies, 3 runs (12 atoms, 240 k-points, bands at 79 k-points, spin-polarised): 16 to 17 s each on 16 vCPUs (AMD EPYC), summing to 50 s.", "Together these used 64 vCPU-minutes."]}}